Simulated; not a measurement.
{"formula": "Ba2SrS3", "space_group": "P-3m1", "property": "Seebeck coefficient against doping and temperature", "of": {"carriers": "electrons"}, "method": {"name": "Boltzmann equation at a constant relaxation time, on HSE06's bands with spin–orbit coupling, as our own script fitted them to its levels and r²SCAN's", "program": "The DFT code and BoltzTraP2 26.3.1", "known_error": "In our only tests with gaps over 1 eV in r²SCAN, on three oxides and TiCoSb, whose gaps reach 2.2 eV, it fell short of all 14 measured coefficients, typically by a third. Our checks add no k-points between the lines that a note describes, so a value can occasionally be off by several times what they show, above all where many bands cross near an edge, as in a supercell."}, "notes": ["Each mass is that of one parabolic band with as many electrons and the same conductivity or Seebeck coefficient.", "The values without an axis are for grains of all orientations side by side.", "While one sign of carrier conducts, the coefficient depends on how the relaxation time changes with energy, and not on its length. The second set of values has scattering in proportion to the density of states, which in doped crystals missed measurements by more, nearly always falling short, and sometimes had the wrong sign.", "The highest power factor is sought among the dopings of 10¹⁷ to 10²¹ per cm³ that give the coefficient the carriers' own sign, and leave the Fermi level within 0.5 eV of the gap.", "Doping only moves the Fermi level in the static crystal's bands, which is crude at 10²¹ per cm³. Phonon drag and polarons are left out, and whether the crystal can be so doped or so heated isn't calculated.", "The remaining notes are on the crystal's structure and ground state.", "The gap in r²SCAN+rVV10 is typically 20 to 30% too narrow, by our tests."], "values": {"net_doping_per_cm3": [1e+18, 1e+19, 1e+20, 1e+21], "seebeck_coefficient_microvolt_per_K": {"300 K": [-500, -304, -128, -31], "600 K": [-590, -392, -202, -61], "900 K": [-642, -444, -250, -87]}, "seebeck_coefficient_with_scattering_by_density_of_states_microvolt_per_K": {"300 K": [-456, -261, -95, -17], "600 K": [-544, -347, -161, -36], "900 K": [-595, -397, -206, -55]}, "seebeck_coefficient_by_axis_microvolt_per_K": {"a": {"300 K": [-500, -304, -128, -32], "600 K": [-590, -392, -203, -63], "900 K": [-643, -445, -252, -92]}, "c": {"300 K": [-500, -304, -127, -30], "600 K": [-588, -391, -201, -56], "900 K": [-638, -440, -246, -76]}}, "conductivity_over_relaxation_time_1e18_per_ohm_m_s": {"300 K": [0.065, 0.64, 6.4, 59], "600 K": [0.063, 0.63, 6.3, 58], "900 K": [0.062, 0.62, 6.1, 57]}, "conductivity_over_relaxation_time_by_axis_1e18_per_ohm_m_s": {"a": {"300 K": [0.065, 0.65, 6.5, 61], "600 K": [0.064, 0.64, 6.4, 60], "900 K": [0.063, 0.63, 6.3, 59]}, "c": {"300 K": [0.063, 0.63, 6.2, 56], "600 K": [0.062, 0.62, 6.1, 55], "900 K": [0.06, 0.6, 5.9, 52]}}, "fermi_level_above_the_conduction_band_bottom_eV": {"300 K": [-0.09, -0.02, 0.06, 0.33], "600 K": [-0.23, -0.1, 0.03, 0.32], "900 K": [-0.39, -0.21, -0.01, 0.31]}, "conductivity_mass_in_electron_masses": {"300 K": [0.44, 0.44, 0.44, 0.48], "600 K": [0.45, 0.45, 0.45, 0.48], "900 K": [0.46, 0.46, 0.46, 0.49]}, "seebeck_mass_in_electron_masses": {"300 K": [1.1, 1.1, 1.1, 1.0], "600 K": [1.1, 1.1, 1.1, 1.0], "900 K": [1.1, 1.1, 1.1, 1.0]}, "highest_power_factor_over_relaxation_time_1e10_W_per_m_K2_s": {"300 K": 10, "600 K": 29, "900 K": 50}, "doping_at_that_power_factor_per_cm3": {"300 K": 9e+19, "600 K": 3e+20, "900 K": 4e+20}, "seebeck_coefficient_at_that_power_factor_microvolt_per_K": {"300 K": -133, "600 K": -136, "900 K": -142}, "gap_of_these_bands_eV": 3.11}, "structure": {"cell": {"a": 4.427, "c": 10.878}, "sites": [["Ba", "2d", "1/3", "2/3", 0.3271], ["Sr", "1a", 0, 0, 0], ["S", "1b", 0, 0, 0.5], ["S", "2d", "1/3", "2/3", 0.8457]], "relaxed_in": "r²SCAN+rVV10", "starting_structure": "a calculated one from the Open Quantum Materials Database"}, "ground_state": {"method": "r²SCAN+rVV10", "program": "dft", "energy_above_hull_meV_per_atom": 12, "magnetic_order": "none"}, "notes_on_the_results": {"notes": ["The bands are r²SCAN's, corrected by a fit to HSE06's own levels at 55 k-points. Near the edges the fit misses a point that is left out of it by about 1 meV, on average.", "The bands have a gap of 3.11 eV, against a gap of 2.56 eV in r²SCAN with spin–orbit coupling.", "Within 0.3 eV of their bottom, the conduction bands have minima at M (3 valleys). Valleys with a barrier of under 15 meV between them count as one. Where two bands cross, the interpolation can make the crossing look like a valley.", "The sums count the calculated bands' states within 1.2 eV of the band edges, with BoltzTraP2's limit on the Fermi function's argument (fd._FD_XMAX) set to 60. For the second set, our script finds the mean squared velocity at each energy in bins of 0.005 meV, on up to eight randomly shifted k-meshes.", "BoltzTraP2 interpolated the bands from 579 k-points that symmetry leaves distinct, and misses further points near the edges by about 2 meV. The crystal's lattice planes lie up to 10.9 Å apart, so each k-point near a band edge was put on a line of 12 across the zone, at right angles to those planes. As a check, the sums were repeated with lines of half as many, and with a Fourier series that is smoother from one line to the next, each time with other random shifts. That changes the given tables of Seebeck coefficients and conductivities by 1% or less, with a coefficient's size taken as at least 86 μV/K and at most 500."]}, "run_times": {"this_property": ["r²SCAN single point, 2 runs (6 atoms): 6 s (75 k-points) and 10 s (243 k-points) on 4 vCPUs (AMD EPYC).", "r²SCAN single point with band energies, 2 runs (6 atoms, 75 k-points): 6 s (bands at 11 k-points) and 12 s (bands at 58 k-points) on 4 vCPUs (AMD EPYC).", "r²SCAN+SOC single point with band energies, 3 runs (6 atoms, 75 k-points): from 6 s (bands at 31 k-points) to 16 s (bands at 132 k-points) on 16 vCPUs (AMD EPYC), summing to 37 s.", "r²SCAN+SOC single point with band energies, 3 runs (6 atoms, 75 k-points): from 9 s (bands at 8 k-points) to 14 s (bands at 13 k-points) on 4 vCPUs (AMD EPYC), summing to 34 s.", "Gaussian-process model of a hybrid's correction to the bands, 3 runs: 2 s each on 4 vCPUs (Intel Xeon), summing to 6 s.", "HSE06+SOC single point with band energies, 2 runs (6 atoms, 36 k-points, light settings): 63 s (bands at 20 k-points) and 70 s (bands at 28 k-points) on 16 vCPUs (AMD EPYC).", "r²SCAN+SOC single point with band energies, 2 runs (6 atoms, 75 k-points): 16 s (bands at 168 k-points) and 37 s (bands at 169 k-points) on 16 vCPUs (Intel Xeon).", "BoltzTraP2, band interpolation and Boltzmann transport, 3 runs (6 atoms, 10 bands): from 22 s (579 irreducible k-points) to 24 s (453 irreducible k-points) on 4 vCPUs (AMD EPYC), summing to 69 s.", "BoltzTraP2, band interpolation and search for valleys (6 atoms, 10 bands, 248 irreducible k-points): 4 s on 4 vCPUs (AMD EPYC).", "Together these used 69 vCPU-minutes."]}}